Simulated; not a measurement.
{"pair": "Na–Ni", "atomic_numbers": [11, 28], "series": ["Short-range repulsion between Na and another atom", "Short-range repulsion between Ni and another atom"], "about": "The energy of two neutral atoms as they're pushed together, over that of the separate atoms in the same method. It sets how an ion scatters and slows in plasma etching, sputtering and implantation. Each value is that of the lowest electronic state found with the nuclei at rest. A real collision can be too fast to stay in that state, and can eject electrons, and in a solid the neighbours change the last few eV.", "method": "All-electron calculations in PySCF, spin-unrestricted, with scalar relativity (spin-free X2C), Gaussian nuclei, density fitting and no spin–orbit coupling. The basis is Dyall's uncontracted all-electron triple-zeta one, to which we added even-tempered diffuse functions, and d and f functions in its gaps. It has no counterpoise correction. Of the functionals, r²SCAN is the main one, and only ωB97M-V has a term for dispersion.", "search": "At each distance r²SCAN searched the spins and the numbers of filled σ, π, δ and φ orbitals, in the like double-zeta basis, with real orbitals and the symmetry C2v. It moved one electron at a time, tried the neighbouring distances' configurations and orbitals, and tried opposite spins on the two atoms. The other methods ranked up to twelve of its configurations within 2 eV of its lowest, in that basis. Its own lowest few and each of theirs were then run in the triple-zeta basis, where each method gives its lowest. They all start from r²SCAN's orbitals, so they can miss a state that it puts higher or lacks, as where Hartree–Fock would part the two spins further, or slide into another of the same symmetry. No solution's stability was tested, so one may be a saddle point, and too high. For each free atom, up to eight within 2 eV were run in every method. A d-block atom was also run from every high-spin filling of its s and d orbitals, and of their hybrids. Under about 100 eV, Hartree–Fock then made a like search of its own for the pair, and gives the lower of its two results. MP2 and CCSD(T) weren't run on that search's states.", "correlated_methods": "CCSD(T) is unrestricted MP2 in the triple-zeta basis, plus the difference between CCSD(T) and MP2 in the double-zeta one, without its highest empty orbitals. For the pair it's the lowest over the configurations that are lowest in r²SCAN, ωB97M-V or MP2. A run with an amplitude over 0.6 has broken down, and isn't counted, for the pair or for an atom. CCSD(T) also needs the same Hartree–Fock determinant in both bases. So under 100 eV it isn't given where a jump in the difference between their MP2 correlation energies suggests otherwise, as at about 0.2% of points. MP2 and CCSD(T) correlate the outer 27 of the 39 electrons, and are given only at distances where a gap still lies between those and the rest. In MP2 tests of four heavy pairs that freeze shallow shells, that raised the repulsion by up to 4% at 20 to 110 eV, and by up to 16% at a few eV.", "formulas": "ZBL, Kr–C and Molière aren't calculations of this pair. They're the general screened Coulomb formulas that simulators of sputtering and implantation use, with the last two on Firsov's screening length, as in SDTrimSP's manual (Mutzke et al., report IPP 2019-02).", "numerical_checks": "A sample of 89 pairs was searched again, about twice as widely. Atoms with open d shells are the hardest to search, and there is one such atom in 39 of those pairs, and two in 14. Of the sample's 1845 distances, the second search was over 0.05 eV lower at 5 (at worst by 0.08 eV, for Mg–La at 2.2 Å, or 4% of its energy of 2.11 eV), and the first at 4 (at worst by 0.12 eV, for Br–Zr at 2 Å, or 7.1% of its energy of -1.67 eV). At 24 test geometries of 12 pairs, a much finer grid, exact integrals on the same density, and dropping fewer nearly dependent functions each moved r²SCAN's repulsion by at most 0.004 eV, and at most 0.7%.", "lab_check": "This sort of pair hasn't been checked against measurements, which we have only for pairs of noble gases. Pairs of noble gases missed our check against 26 curves of 14 pairs, which were fitted to the scattering of fast beams between 1954 and 1974, and mostly come from one review (Leonas, Sov. Phys. Usp. 15, 266 (1973)). At the middles of those curves, from 0.4 to 78 eV, r²SCAN's closest approach is off by a mean 5.4% (the mark was 5%, the signed mean is +3.7% and the worst 13%), CCSD(T)'s by 5.4% and the ZBL formula's by 9.7%. In its changes between pairs, of a mean 0.61 Å, r²SCAN is off by 21% (the mark was a third), with the right sign in 219 of the 222 over 0.1 Å.", "doubts": ["Some of these results are doubtful; see the notes after them."], "free_atoms_in_r²SCAN": {"Na": {"spin": 1, "highest_filled_level_eV": -3.11}, "Ni": {"spin": 2, "highest_filled_level_eV": -5.01}}, "energies_eV": [{"distance_Å": 0.15, "r²SCAN": 10416.8, "LDA": 10405.4, "PBE0": 10415.0, "ωB97M-V": 10418.5, "Hartree–Fock": 10419.7, "MP2": 10420.8, "CCSD(T)": 10419.3, "ZBL": 10430.9, "Kr–C": 10586.5, "Molière": 10152.4}, {"distance_Å": 0.2, "r²SCAN": 5932.3, "LDA": 5922.4, "PBE0": 5930.4, "ωB97M-V": 5933.4, "Hartree–Fock": 5932.8, "MP2": 5934.1, "CCSD(T)": 5932.5, "ZBL": 6017.4, "Kr–C": 6165.3, "Molière": 5950.8}, {"distance_Å": 0.25, "r²SCAN": 3755.0, "LDA": 3745.8, "PBE0": 3753.1, "ωB97M-V": 3756.0, "Hartree–Fock": 3755.6, "MP2": 3756.7, "CCSD(T)": 3755.1, "ZBL": 3768.7, "Kr–C": 3914.7, "Molière": 3832.3}, {"distance_Å": 0.3, "r²SCAN": 2511.2, "LDA": 2503.2, "PBE0": 2509.9, "ωB97M-V": 2512.2, "Hartree–Fock": 2514.3, "MP2": 2513.7, "CCSD(T)": 2512.7, "ZBL": 2494.2, "Kr–C": 2628.6, "Molière": 2631.5}, {"distance_Å": 0.35, "r²SCAN": 1684.7, "LDA": 1678.3, "PBE0": 1683.5, "ωB97M-V": 1685.4, "Hartree–Fock": 1686.0, "MP2": 1686.1, "CCSD(T)": 1685.0, "ZBL": 1719.3, "Kr–C": 1835.8, "Molière": 1891.5}, {"distance_Å": 0.4, "r²SCAN": 1159.9, "LDA": 1154.6, "PBE0": 1159.0, "ωB97M-V": 1160.5, "Hartree–Fock": 1161.5, "MP2": 1161.0, "CCSD(T)": 1160.1, "ZBL": 1223.3, "Kr–C": 1320.5, "Molière": 1405.9}, {"distance_Å": 0.45, "r²SCAN": 822.4, "LDA": 817.5, "PBE0": 821.8, "ωB97M-V": 823.0, "Hartree–Fock": 825.0, "MP2": 823.4, "CCSD(T)": 822.8, "ZBL": 893.1, "Kr–C": 972.3, "Molière": 1071.1}, {"distance_Å": 0.5, "r²SCAN": 599.0, "LDA": 594.4, "PBE0": 598.7, "ωB97M-V": 599.6, "Hartree–Fock": 603.0, "MP2": 599.9, "CCSD(T)": 599.8, "ZBL": 666.0, "Kr–C": 729.7, "Molière": 831.5}, {"distance_Å": 0.6, "r²SCAN": 339.9, "LDA": 335.7, "PBE0": 339.7, "ωB97M-V": 340.5, "Hartree–Fock": 345.0, "MP2": 340.2, "CCSD(T)": 340.8, "ZBL": 389.5, "Kr–C": 430.4, "Molière": 521.6}, {"distance_Å": 0.7, "r²SCAN": 206.0, "LDA": 202.4, "PBE0": 205.8, "ωB97M-V": 206.6, "Hartree–Fock": 211.0, "MP2": 206.5, "CCSD(T)": 206.8, "ZBL": 239.8, "Kr–C": 266.6, "Molière": 339.3}, {"distance_Å": 0.8, "r²SCAN": 127.4, "LDA": 124.3, "PBE0": 127.4, "ωB97M-V": 128.0, "Hartree–Fock": 132.3, "MP2": 128.0, "CCSD(T)": 128.1, "ZBL": 153.4, "Kr–C": 171.4, "Molière": 226.2}, {"distance_Å": 0.9, "r²SCAN": 77.91, "LDA": 75.17, "PBE0": 77.96, "ωB97M-V": 78.45, "Hartree–Fock": 82.51, "MP2": 78.32, "CCSD(T)": 78.4, "ZBL": 101.1, "Kr–C": 113.6, "Molière": 153.4}, {"distance_Å": 1.0, "r²SCAN": 46.97, "LDA": 44.58, "PBE0": 47.14, "ωB97M-V": 47.6, "Hartree–Fock": 51.66, "MP2": 47.36, "CCSD(T)": 47.41, "ZBL": 68.24, "Kr–C": 77.03, "Molière": 105.5}, {"distance_Å": 1.1, "r²SCAN": 28.33, "LDA": 26.27, "PBE0": 28.55, "ωB97M-V": 28.9, "Hartree–Fock": 32.7, "MP2": 28.66, "CCSD(T)": 28.56, "ZBL": 46.97, "Kr–C": 53.22, "Molière": 73.25}, {"distance_Å": 1.2, "r²SCAN": 17.25, "LDA": 15.45, "PBE0": 17.5, "ωB97M-V": 17.75, "Hartree–Fock": 21.25, "MP2": 17.69, "CCSD(T)": 17.4, "ZBL": 32.88, "Kr–C": 37.32, "Molière": 51.3}, {"distance_Å": 1.3, "r²SCAN": 10.65, "LDA": 9.065, "PBE0": 10.89, "ωB97M-V": 11.08, "Hartree–Fock": 14.38, "MP2": 11.1, "CCSD(T)": 10.75, "ZBL": 23.37, "Kr–C": 26.48, "Molière": 36.19}, {"distance_Å": 1.4, "r²SCAN": 6.661, "LDA": 5.253, "PBE0": 6.884, "ωB97M-V": 7.021, "Hartree–Fock": 10.19, "MP2": 7.06, "CCSD(T)": 6.725, "ZBL": 16.83, "Kr–C": 18.98, "Molière": 25.68}, {"distance_Å": 1.5, "r²SCAN": 4.185, "LDA": 2.931, "PBE0": 4.367, "ωB97M-V": 4.465, "Hartree–Fock": 7.566, "MP2": 4.495, "CCSD(T)": 4.21, "ZBL": 12.28, "Kr–C": 13.7, "Molière": 18.31}, {"distance_Å": 1.6, "r²SCAN": 2.577, "LDA": 1.47, "PBE0": 2.71, "ωB97M-V": 2.779, "Hartree–Fock": 5.853, "MP2": 2.79, "CCSD(T)": 2.565, "ZBL": 9.064, "Kr–C": 9.958, "Molière": 13.12}, {"distance_Å": 1.8, "r²SCAN": 0.59, "LDA": -0.243, "PBE0": 0.631, "ωB97M-V": 0.643, "Hartree–Fock": 3.705, "CCSD(T)": 0.513, "ZBL": 5.097, "Kr–C": 5.341, "Molière": 6.811}, {"distance_Å": 2.0, "r²SCAN": -0.558, "LDA": -1.315, "PBE0": -0.537, "ωB97M-V": -0.538, "Hartree–Fock": 2.533, "CCSD(T)": -0.65, "ZBL": 2.975, "Kr–C": 2.91, "Molière": 3.579}, {"distance_Å": 2.2, "r²SCAN": -1.112, "LDA": -1.807, "PBE0": -1.108, "ωB97M-V": -1.116, "Hartree–Fock": 1.552, "CCSD(T)": -1.212, "ZBL": 1.792, "Kr–C": 1.604, "Molière": 1.9}], "closest_approach": {"about": "The turning point of a head-on collision with that energy in the centre-of-mass frame, by interpolating each method's energies.", "values": [{"energy_eV": 1, "distance_Å": {"r²SCAN": 1.748, "LDA": 1.644, "PBE0": 1.755, "ωB97M-V": 1.757, "MP2": 1.757, "CCSD(T)": 1.741, "ZBL": 2.444, "Kr–C": 2.361, "Molière": 2.405}, "formulas'_errors_in_%_of_r²SCAN's_distance": {"ZBL": 39.8, "Kr–C": 35.0, "Molière": 37.6}, "of_the_methods_but_Hartree–Fock": {"spread_in_%_of_r²SCAN's_distance": 6.5, "against_ZBL": "all stop the atoms closer together"}}, {"energy_eV": 3, "distance_Å": {"r²SCAN": 1.57, "LDA": 1.496, "PBE0": 1.58, "ωB97M-V": 1.585, "Hartree–Fock": 1.913, "MP2": 1.586, "CCSD(T)": 1.57, "ZBL": 1.997, "Kr–C": 1.99, "Molière": 2.055}, "formulas'_errors_in_%_of_r²SCAN's_distance": {"ZBL": 27.2, "Kr–C": 26.7, "Molière": 30.9}, "of_the_methods_but_Hartree–Fock": {"spread_in_%_of_r²SCAN's_distance": 5.7, "against_ZBL": "all stop the atoms closer together"}}, {"energy_eV": 10, "distance_Å": {"r²SCAN": 1.313, "LDA": 1.282, "PBE0": 1.319, "ωB97M-V": 1.322, "Hartree–Fock": 1.406, "MP2": 1.323, "CCSD(T)": 1.315, "ZBL": 1.567, "Kr–C": 1.599, "Molière": 1.682}, "formulas'_errors_in_%_of_r²SCAN's_distance": {"ZBL": 19.3, "Kr–C": 21.7, "Molière": 28.1}, "of_the_methods_but_Hartree–Fock": {"spread_in_%_of_r²SCAN's_distance": 3.1, "against_ZBL": "all stop the atoms closer together"}}, {"energy_eV": 30, "distance_Å": {"r²SCAN": 1.089, "LDA": 1.075, "PBE0": 1.09, "ωB97M-V": 1.092, "Hartree–Fock": 1.119, "MP2": 1.091, "CCSD(T)": 1.09, "ZBL": 1.226, "Kr–C": 1.263, "Molière": 1.354}, "formulas'_errors_in_%_of_r²SCAN's_distance": {"ZBL": 12.7, "Kr–C": 16.1, "Molière": 24.4}, "of_the_methods_but_Hartree–Fock": {"spread_in_%_of_r²SCAN's_distance": 1.6, "against_ZBL": "all stop the atoms closer together"}}, {"energy_eV": 100, "distance_Å": {"r²SCAN": 0.85, "LDA": 0.844, "PBE0": 0.85, "ωB97M-V": 0.851, "Hartree–Fock": 0.859, "MP2": 0.851, "CCSD(T)": 0.851, "ZBL": 0.903, "Kr–C": 0.932, "Molière": 1.014}, "formulas'_errors_in_%_of_r²SCAN's_distance": {"ZBL": 6.3, "Kr–C": 9.7, "Molière": 19.4}, "of_the_methods_but_Hartree–Fock": {"spread_in_%_of_r²SCAN's_distance": 0.8, "against_ZBL": "all stop the atoms closer together"}}, {"energy_eV": 300, "distance_Å": {"r²SCAN": 0.624, "LDA": 0.621, "PBE0": 0.624, "ωB97M-V": 0.624, "Hartree–Fock": 0.627, "MP2": 0.624, "CCSD(T)": 0.625, "ZBL": 0.653, "Kr–C": 0.675, "Molière": 0.73}, "formulas'_errors_in_%_of_r²SCAN's_distance": {"ZBL": 4.6, "Kr–C": 8.1, "Molière": 16.9}, "of_the_methods_but_Hartree–Fock": {"spread_in_%_of_r²SCAN's_distance": 0.5, "against_ZBL": "all stop the atoms closer together"}}, {"energy_eV": 1000, "distance_Å": {"r²SCAN": 0.4211, "LDA": 0.4203, "PBE0": 0.421, "ωB97M-V": 0.4212, "Hartree–Fock": 0.4214, "MP2": 0.4212, "CCSD(T)": 0.4211, "ZBL": 0.4316, "Kr–C": 0.4453, "Molière": 0.4633}, "formulas'_errors_in_%_of_r²SCAN's_distance": {"ZBL": 2.5, "Kr–C": 5.7, "Molière": 10.0}, "of_the_methods_but_Hartree–Fock": {"spread_in_%_of_r²SCAN's_distance": 0.2, "against_ZBL": "all stop the atoms closer together"}}, {"energy_eV": 3000, "distance_Å": {"r²SCAN": 0.2775, "LDA": 0.2772, "PBE0": 0.2775, "ωB97M-V": 0.2776, "Hartree–Fock": 0.2776, "MP2": 0.2776, "CCSD(T)": 0.2776, "ZBL": 0.2769, "Kr–C": 0.2828, "Molière": 0.2818}, "formulas'_errors_in_%_of_r²SCAN's_distance": {"ZBL": -0.2, "Kr–C": 1.9, "Molière": 1.5}, "of_the_methods_but_Hartree–Fock": {"spread_in_%_of_r²SCAN's_distance": 0.2, "against_ZBL": "all stop the atoms farther apart"}}]}, "momentum_transfer_cross_section": {"about": "The classical scattering integral of 1 − cos θ over the impact area, at that energy in the centre-of-mass frame, by our own quadrature. A calculated curve counts only where it's positive, so the pair's attraction is left out. The nuclear stopping is the energy that the moving atom loses to one at rest, integrated over the impact area, and so is that area times half its loss in a head-on collision. It's for the elements' mean masses, and leaves out electronic stopping.", "values": [{"energy_eV": 100, "area_Å²": {"r²SCAN": 2.66, "LDA": 2.63, "PBE0": 2.67, "ωB97M-V": 2.67, "MP2": 2.67, "CCSD(T)": 2.67, "ZBL": 3.11, "Kr–C": 3.32, "Molière": 3.91}, "formulas'_errors_in_%_of_r²SCAN's_area": {"ZBL": 16.8, "Kr–C": 24.8, "Molière": 46.6}, "nuclear_stopping": {"Na on Ni": {"energy_in_the_laboratory_eV": 139, "eV_Å²": {"r²SCAN": 150.0, "ZBL": 175.0}}, "Ni on Na": {"energy_in_the_laboratory_eV": 355, "eV_Å²": {"r²SCAN": 383.0, "ZBL": 447.0}}}}, {"energy_eV": 300, "area_Å²": {"r²SCAN": 1.55, "LDA": 1.53, "PBE0": 1.54, "ωB97M-V": 1.55, "MP2": 1.55, "CCSD(T)": 1.55, "ZBL": 1.69, "Kr–C": 1.81, "Molière": 2.14}, "formulas'_errors_in_%_of_r²SCAN's_area": {"ZBL": 9.5, "Kr–C": 17.0, "Molière": 38.6}, "nuclear_stopping": {"Na on Ni": {"energy_in_the_laboratory_eV": 418, "eV_Å²": {"r²SCAN": 261.0, "ZBL": 286.0}}, "Ni on Na": {"energy_in_the_laboratory_eV": 1066, "eV_Å²": {"r²SCAN": 666.0, "ZBL": 729.0}}}}, {"energy_eV": 1000, "area_Å²": {"r²SCAN": 0.729, "LDA": 0.726, "PBE0": 0.728, "ωB97M-V": 0.729, "MP2": 0.729, "CCSD(T)": 0.729, "ZBL": 0.779, "Kr–C": 0.832, "Molière": 0.939}, "formulas'_errors_in_%_of_r²SCAN's_area": {"ZBL": 6.9, "Kr–C": 14.2, "Molière": 28.9}, "nuclear_stopping": {"Na on Ni": {"energy_in_the_laboratory_eV": 1392, "eV_Å²": {"r²SCAN": 410.0, "ZBL": 439.0}}, "Ni on Na": {"energy_in_the_laboratory_eV": 3553, "eV_Å²": {"r²SCAN": 1050.0, "ZBL": 1120.0}}}}, {"energy_eV": 3000, "area_Å²": {"r²SCAN": 0.337, "LDA": 0.336, "PBE0": 0.337, "ωB97M-V": 0.337, "MP2": 0.338, "CCSD(T)": 0.337, "ZBL": 0.342, "Kr–C": 0.361, "Molière": 0.375}, "formulas'_errors_in_%_of_r²SCAN's_area": {"ZBL": 1.5, "Kr–C": 7.1, "Molière": 11.3}, "nuclear_stopping": {"Na on Ni": {"energy_in_the_laboratory_eV": 4175, "eV_Å²": {"r²SCAN": 570.0, "ZBL": 578.0}}, "Ni on Na": {"energy_in_the_laboratory_eV": 10659, "eV_Å²": {"r²SCAN": 1450.0, "ZBL": 1480.0}}}}]}, "electronic_states": {"about": "In r²SCAN. The screening is the energy as a share of the bare nuclei's repulsion. The spin is the excess of electrons with one spin over those with the other, or 2S. Where S² is well over S(S + 1), the determinant mixes several spin states, and its spin needn't be the true ground state's. Other methods' spins are given where their lowest configuration's differs. A dipole is positive if the second atom's end is. The next configuration's energy is over the lowest's, and is given only where one that was run lies within 1 eV. It has to differ in its numbers of σ, π, δ or φ electrons, or of doubly filled orbitals.", "values": [{"distance_Å": 0.15, "screening": 0.352, "electrons": "18 σ, 17 π, 4 δ", "spin": 1, "S²": 0.76, "highest_filled_level_eV": -2.0, "dipole_D": -3.22, "starts_tried": 7}, {"distance_Å": 0.2, "screening": 0.268, "electrons": "18 σ, 17 π, 4 δ", "spin": 1, "S²": 0.76, "highest_filled_level_eV": -2.34, "dipole_D": -2.99, "starts_tried": 7}, {"distance_Å": 0.25, "screening": 0.212, "electrons": "18 σ, 17 π, 4 δ", "spin": 1, "S²": 0.76, "highest_filled_level_eV": -2.35, "dipole_D": -2.71, "starts_tried": 8}, {"distance_Å": 0.3, "screening": 0.17, "electrons": "19 σ, 16 π, 4 δ", "spin": 1, "S²": 0.75, "highest_filled_level_eV": -5.61, "dipole_D": 1.17, "starts_tried": 6}, {"distance_Å": 0.35, "screening": 0.133, "electrons": "19 σ, 16 π, 4 δ", "spin": 1, "S²": 0.76, "highest_filled_level_eV": -5.21, "dipole_D": 1.17, "starts_tried": 6}, {"distance_Å": 0.4, "screening": 0.105, "electrons": "19 σ, 16 π, 4 δ", "spin": 1, "S²": 0.76, "highest_filled_level_eV": -4.79, "dipole_D": 1.16, "starts_tried": 5}, {"distance_Å": 0.45, "screening": 0.0834, "electrons": "19 σ, 16 π, 4 δ", "spin": 1, "S²": 0.76, "highest_filled_level_eV": -4.35, "dipole_D": 1.13, "starts_tried": 5}, {"distance_Å": 0.5, "screening": 0.0675, "electrons": "19 σ, 16 π, 4 δ", "spin": 1, "S²": 0.76, "highest_filled_level_eV": -3.98, "dipole_D": 1.11, "starts_tried": 6}, {"distance_Å": 0.6, "screening": 0.046, "electrons": "19 σ, 16 π, 4 δ", "spin": 1, "S²": 0.76, "highest_filled_level_eV": -3.52, "dipole_D": 1.28, "starts_tried": 6}, {"distance_Å": 0.7, "screening": 0.0325, "electrons": "19 σ, 16 π, 4 δ", "spin": 1, "S²": 0.76, "highest_filled_level_eV": -3.18, "dipole_D": 2.07, "next_configuration_eV": 0.64, "starts_tried": 6}, {"distance_Å": 0.8, "screening": 0.023, "electrons": "19 σ, 16 π, 4 δ", "spin": 1, "S²": 0.75, "highest_filled_level_eV": -2.73, "dipole_D": 3.7, "next_configuration_eV": 0.32, "starts_tried": 6}, {"distance_Å": 0.9, "screening": 0.0158, "electrons": "19 σ, 16 π, 4 δ", "spin": 1, "S²": 0.75, "highest_filled_level_eV": -2.48, "dipole_D": 4.06, "next_configuration_eV": 0.25, "starts_tried": 6}, {"distance_Å": 1.0, "screening": 0.0106, "electrons": "19 σ, 16 π, 4 δ", "spin": 1, "S²": 0.75, "highest_filled_level_eV": -2.76, "dipole_D": -0.56, "next_configuration_eV": 0.64, "starts_tried": 6}, {"distance_Å": 1.1, "screening": 0.00703, "electrons": "19 σ, 16 π, 4 δ", "spin": 1, "S²": 0.76, "highest_filled_level_eV": -2.96, "dipole_D": -2.37, "starts_tried": 13}, {"distance_Å": 1.2, "screening": 0.00467, "electrons": "19 σ, 16 π, 4 δ", "spin": 1, "S²": 0.76, "highest_filled_level_eV": -3.26, "dipole_D": -3.28, "starts_tried": 13}, {"distance_Å": 1.3, "screening": 0.00312, "electrons": "19 σ, 16 π, 4 δ", "spin": 1, "S²": 0.77, "highest_filled_level_eV": -3.62, "dipole_D": -3.6, "starts_tried": 14}, {"distance_Å": 1.4, "screening": 0.0021, "electrons": "19 σ, 16 π, 4 δ", "spin": 1, "S²": 0.77, "highest_filled_level_eV": -3.76, "dipole_D": -3.68, "starts_tried": 14}, {"distance_Å": 1.5, "screening": 0.00142, "electrons": "19 σ, 16 π, 4 δ", "spin": 1, "S²": 0.77, "highest_filled_level_eV": -3.62, "dipole_D": -3.72, "next_configuration_eV": 0.7, "starts_tried": 14}, {"distance_Å": 1.6, "screening": 0.00093, "electrons": "19 σ, 16 π, 4 δ", "spin": 1, "S²": 0.76, "highest_filled_level_eV": -3.54, "dipole_D": -3.77, "next_configuration_eV": 0.32, "starts_tried": 17}, {"distance_Å": 1.8, "screening": 0.00024, "electrons": "20 σ, 16 π, 3 δ", "spin": 1, "S²": 0.76, "highest_filled_level_eV": -3.36, "dipole_D": -4.0, "next_configuration_eV": 0.08, "starts_tried": 17}, {"distance_Å": 2.0, "screening": -0.000252, "electrons": "20 σ, 16 π, 3 δ", "spin": 1, "S²": 0.76, "highest_filled_level_eV": -3.12, "dipole_D": -4.3, "next_configuration_eV": 0.2, "starts_tried": 18}, {"distance_Å": 2.2, "screening": -0.000552, "electrons": "20 σ, 16 π, 3 δ", "spin": 1, "S²": 0.77, "highest_filled_level_eV": -2.85, "dipole_D": -4.66, "spin_in_other_methods": {"Hartree–Fock": 3}, "next_configuration_eV": 0.21, "starts_tried": 19}]}, "convergence_with_the_basis": [{"distance_Å": 0.3, "r²SCAN_eV": {"double_zeta": 2549.9, "triple_zeta": 2511.2, "quadruple_zeta": 2509.0}, "triple_over_quadruple_in_%": 0.1}, {"distance_Å": 0.6, "r²SCAN_eV": {"double_zeta": 345.2, "triple_zeta": 339.9, "quadruple_zeta": 339.4}, "triple_over_quadruple_in_%": 0.1}, {"distance_Å": 1.1, "r²SCAN_eV": {"double_zeta": 28.55, "triple_zeta": 28.33, "quadruple_zeta": 28.33}, "triple_over_quadruple_in_%": 0.0}, {"distance_Å": 1.6, "r²SCAN_eV": {"double_zeta": 2.625, "triple_zeta": 2.577, "quadruple_zeta": 2.573}, "triple_over_quadruple_in_%": 0.1}], "against_VASP": {"about": "How close VASP's PAW files can come. These are other runs than those above: r²SCAN without spin and with Fermi smearing of 0.3 eV, for the pair and its atoms, so that both codes treat spin and occupations alike. The values are free energies. VASP had its PBE-made files, a cubic box of 11 Å and the stated cutoff. Its error is against PySCF with all electrons, and includes those of its frozen cores, its overlapping spheres, its cutoff and its box, and that of PySCF's basis. The box's reached 3.5% in tests with Cs, at 3 eV. VASP's error is given as a percentage only where the all-electron repulsion is over 3 eV. A null is a run that didn't converge or finish, as VASP's may not where its spheres overlap far.", "values": [{"distance_Å": 0.7, "all_electrons_eV": 205.7, "VASP_eV": {"Na and Ni at 400 eV": -29.46, "Na_pv and Ni_pv at 400 eV": 194.0, "Na_sv_GW and Ni_sv_GW at 900 eV": 355.0}, "error_in_%": {"Na and Ni at 400 eV": -114.3, "Na_pv and Ni_pv at 400 eV": -5.7, "Na_sv_GW and Ni_sv_GW at 900 eV": 72.5}}, {"distance_Å": 0.8, "all_electrons_eV": 127.0, "VASP_eV": {"Na and Ni at 400 eV": -24.17, "Na_pv and Ni_pv at 400 eV": 97.89, "Na_sv_GW and Ni_sv_GW at 900 eV": 191.9}, "error_in_%": {"Na and Ni at 400 eV": -119.0, "Na_pv and Ni_pv at 400 eV": -22.9, "Na_sv_GW and Ni_sv_GW at 900 eV": 51.1}}, {"distance_Å": 0.9, "all_electrons_eV": 77.39, "VASP_eV": {"Na and Ni at 400 eV": -16.63, "Na_pv and Ni_pv at 400 eV": 49.6, "Na_sv_GW and Ni_sv_GW at 900 eV": 103.9}, "error_in_%": {"Na and Ni at 400 eV": -121.5, "Na_pv and Ni_pv at 400 eV": -35.9, "Na_sv_GW and Ni_sv_GW at 900 eV": 34.3}}, {"distance_Å": 1.0, "all_electrons_eV": 46.57, "VASP_eV": {"Na and Ni at 400 eV": -9.16, "Na_pv and Ni_pv at 400 eV": 27.37, "Na_sv_GW and Ni_sv_GW at 900 eV": 57.33}, "error_in_%": {"Na and Ni at 400 eV": -119.7, "Na_pv and Ni_pv at 400 eV": -41.2, "Na_sv_GW and Ni_sv_GW at 900 eV": 23.1}}, {"distance_Å": 1.1, "all_electrons_eV": 28.04, "VASP_eV": {"Na and Ni at 400 eV": -3.212, "Na_pv and Ni_pv at 400 eV": 17.54, "Na_sv_GW and Ni_sv_GW at 900 eV": 32.66}, "error_in_%": {"Na and Ni at 400 eV": -111.5, "Na_pv and Ni_pv at 400 eV": -37.4, "Na_sv_GW and Ni_sv_GW at 900 eV": 16.4}}, {"distance_Å": 1.2, "all_electrons_eV": 17.07, "VASP_eV": {"Na and Ni at 400 eV": 0.582, "Na_pv and Ni_pv at 400 eV": 12.67, "Na_sv_GW and Ni_sv_GW at 900 eV": 19.29}, "error_in_%": {"Na and Ni at 400 eV": -96.6, "Na_pv and Ni_pv at 400 eV": -25.8, "Na_sv_GW and Ni_sv_GW at 900 eV": 13.0}}, {"distance_Å": 1.3, "all_electrons_eV": 10.55, "VASP_eV": {"Na and Ni at 400 eV": 2.372, "Na_pv and Ni_pv at 400 eV": 9.362, "Na_sv_GW and Ni_sv_GW at 900 eV": 11.79}, "error_in_%": {"Na and Ni at 400 eV": -77.5, "Na_pv and Ni_pv at 400 eV": -11.3, "Na_sv_GW and Ni_sv_GW at 900 eV": 11.8}}, {"distance_Å": 1.4, "all_electrons_eV": 6.595, "VASP_eV": {"Na and Ni at 400 eV": 2.746, "Na_pv and Ni_pv at 400 eV": 6.606, "Na_sv_GW and Ni_sv_GW at 900 eV": 7.386}, "error_in_%": {"Na and Ni at 400 eV": -58.4, "Na_pv and Ni_pv at 400 eV": 0.2, "Na_sv_GW and Ni_sv_GW at 900 eV": 12.0}}, {"distance_Å": 1.5, "all_electrons_eV": 4.097, "VASP_eV": {"Na and Ni at 400 eV": 2.337, "Na_pv and Ni_pv at 400 eV": 4.335, "Na_sv_GW and Ni_sv_GW at 900 eV": 4.62}, "error_in_%": {"Na and Ni at 400 eV": -43.0, "Na_pv and Ni_pv at 400 eV": 5.8, "Na_sv_GW and Ni_sv_GW at 900 eV": 12.7}}, {"distance_Å": 1.6, "all_electrons_eV": 2.431, "VASP_eV": {"Na and Ni at 400 eV": 1.625, "Na_pv and Ni_pv at 400 eV": 2.601, "Na_sv_GW and Ni_sv_GW at 900 eV": 2.766}}, {"distance_Å": 1.8, "all_electrons_eV": 0.401, "VASP_eV": {"Na and Ni at 400 eV": 0.219, "Na_pv and Ni_pv at 400 eV": 0.444, "Na_sv_GW and Ni_sv_GW at 900 eV": 0.551}}, {"distance_Å": 2.0, "all_electrons_eV": -0.694, "VASP_eV": {"Na and Ni at 400 eV": -0.732, "Na_pv and Ni_pv at 400 eV": -0.669, "Na_sv_GW and Ni_sv_GW at 900 eV": -0.613}}]}, "notes_on_the_results": {"doubts": ["The free Ni atom was run several times, for different pairs, and ended in determinants within 0.001 eV of each other, which differ in how its open shell is filled. Their highest filled levels run from -5.02 to -4.99 eV, so that level is unsure by 0.6%.", "At 1 Å a coupled-cluster amplitude is over 0.25, so one determinant describes the pair poorly, and MP2 and CCSD(T) are less sure there."]}, "run_times": ["a free atom's levels in PySCF, in r²SCAN and then Hartree–Fock, to choose its frozen core, 2 runs (1 atoms): 3 to 14 s each on 16 vCPUs (AMD EPYC).", "all-electron runs of a free atom in PySCF: a search of its configurations in r²SCAN, and then LDA, PBE0, ωB97M-V, Hartree–Fock, MP2 and CCSD(T), 2 runs (1 atoms): 14 to 123 s each on 16 vCPUs (AMD EPYC).", "all-electron runs of the pair at each distance in PySCF: a search of its configurations in r²SCAN, and then LDA, PBE0, ωB97M-V, Hartree–Fock, MP2 and CCSD(T) (2 atoms): 1,673 s on 16 vCPUs (Intel Xeon).", "a search of the pair's configurations, in all-electron Hartree–Fock in PySCF (2 atoms): 483 s on 16 vCPUs (AMD EPYC).", "all-electron runs of a free atom in PySCF, from each high-spin filling of its s and d orbitals: r²SCAN, LDA, PBE0, ωB97M-V, Hartree–Fock, MP2 and CCSD(T) (1 atoms): 142 s on 16 vCPUs (AMD EPYC).", "all-electron r²SCAN single points without spin in PySCF, of the pair and its atoms (2 atoms): 161 s on 16 vCPUs (Intel Xeon)."]}